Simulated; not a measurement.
{"formula": "C18H8F2S2", "space_group": "P2_1/c", "property": "electric field gradients and quadrupole couplings", "method": {"name": "r²SCAN+rVV10", "program": "dft", "known_error": "In our tests on 74 crystals, 83 quadrupole couplings of various elements lay typically 10% from the measured ones, and within 25% four times in five, though small ones can be far off."}, "notes": ["The gradients are for atoms at rest. Vzz is the tensor's principal value of largest size. A coupling is the size of eQVzz/h, for the isotope's tabulated quadrupole moment Q (Stone, IAEA, INDC(NDS)-0833, 2021). A site's number counts its element's sites in the structure's order.", "Our tests had no ²H. Where water or a CH₃, NH₃ or NH₄ group turns, a measured coupling is an average, and can be far smaller.", "The remaining notes are on the crystal's structure and ground state.", "In a crystal of molecules, the gap in r²SCAN+rVV10 was typically 35 to 45% narrower than by G₀W₀ in our tests."], "caution": "Some of these results are doubtful; see the notes after them.", "values": {"sites": {"C1": {"Vzz_1e21_V_per_m2": -1.78, "asymmetry": 0.49}, "C2": {"Vzz_1e21_V_per_m2": -2.64, "asymmetry": 0.05}, "C3": {"Vzz_1e21_V_per_m2": 1.32, "asymmetry": 0.31}, "C4": {"Vzz_1e21_V_per_m2": 2.29, "asymmetry": 0.27}, "C5": {"Vzz_1e21_V_per_m2": 4.24, "asymmetry": 0.6}, "C6": {"Vzz_1e21_V_per_m2": 1.83, "asymmetry": 0.67}, "C7": {"Vzz_1e21_V_per_m2": 2.94, "asymmetry": 0.08}, "C8": {"Vzz_1e21_V_per_m2": 2.86, "asymmetry": 0.25}, "C9": {"Vzz_1e21_V_per_m2": 2.78, "asymmetry": 0.09}, "H1": {"Vzz_1e21_V_per_m2": 2.9, "asymmetry": 0.07, "isotope": "2H", "quadrupole_coupling_size_MHz": 0.2, "highest_NQR_line_MHz": 0.154}, "H2": {"Vzz_1e21_V_per_m2": 2.87, "asymmetry": 0.06, "isotope": "2H", "quadrupole_coupling_size_MHz": 0.198, "highest_NQR_line_MHz": 0.152}, "H3": {"Vzz_1e21_V_per_m2": 2.89, "asymmetry": 0.06, "isotope": "2H", "quadrupole_coupling_size_MHz": 0.2, "highest_NQR_line_MHz": 0.153}, "H4": {"Vzz_1e21_V_per_m2": 2.88, "asymmetry": 0.06, "isotope": "2H", "quadrupole_coupling_size_MHz": 0.199, "highest_NQR_line_MHz": 0.152}, "S": {"Vzz_1e21_V_per_m2": -19.4, "asymmetry": 0.99, "isotope": "33S", "quadrupole_coupling_size_MHz": 32.6, "highest_NQR_line_MHz": 18.7}, "F": {"Vzz_1e21_V_per_m2": 27.6, "asymmetry": 0.15}}}, "structure": {"cell": {"a": 7.718, "b": 3.834, "c": 21.45, "beta": 92.35}, "sites": [["C", "4e", 0.0619, 0.0988, 0.4432], ["C", "4e", 0.0948, 0.6113, 0.646], ["C", "4e", 0.1138, 0.6666, 0.0441], ["C", "4e", 0.1552, 0.041, 0.2015], ["C", "4e", 0.1717, 0.5639, 0.9865], ["C", "4e", 0.2046, 0.6647, 0.5959], ["C", "4e", 0.3271, 0.1467, 0.2067], ["C", "4e", 0.3773, 0.5546, 0.602], ["C", "4e", 0.4366, 0.1025, 0.157], ["H", "4e", 0.0701, 0.0761, 0.2399], ["H", "4e", 0.3763, 0.2668, 0.2496], ["H", "4e", 0.4635, 0.5923, 0.564], ["H", "4e", 0.4303, 0.6926, 0.3386], ["S", "4e", 0.1167, 0.2417, 0.3697], ["F", "4e", 0.3373, 0.6225, 0.972]], "relaxed_in": "r²SCAN+rVV10", "starting_structure": "a measured one from the Crystallography Open Database"}, "ground_state": {"method": "r²SCAN+rVV10", "program": "dft", "energy_above_hull_meV_per_atom": 198, "magnetic_order": "none"}, "notes_on_the_results": {"notes": ["By Löwdin's projections, S's p orbital along the axis of Vzz holds 1.72 electrons, and the two across it 1.15 each on average. These counts move charge from anions to cations, so they compare only between sites with like neighbours, and to about 0.03 electron. In our tests such counts followed large changes of a gradient, but not always those of about 10%.", "Where the asymmetry is near 1, Vzz's sign and axis say little."]}, "run_times": {"this_property": ["r²SCAN+rVV10 single point with electric field gradients (60 atoms, 64 k-points): 36 s on 16 vCPUs (Intel Xeon).", "r²SCAN+rVV10 single point (60 atoms, 64 k-points): 30 s on 16 vCPUs (Intel Xeon).", "Together these used 18 vCPU-minutes."]}}